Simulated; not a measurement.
{"formula": "BaEr2ZnO5", "space_group": "Pnma", "property": "relaxed structure and ground state", "method": {"name": "PBE+D3", "program": "our DFT code", "in_general": "The crystal is relaxed with density functional theory in our DFT code, a plane-wave PAW code, using PBE+D3, with spin. That is PBE, a GGA functional, with the D3(BJ) correction for dispersion forces. DFT starts from a learned potential's guess (PET-MAD or PET-OMat) where that lies near the starting structure, and from the starting structure too where the guess goes far. A few collinear magnetic orders are tried wherever a moment survives, and the relaxation keeps the starting symmetry unless such an order lowers it. All this is at 0 K, for perfectly ordered crystals, without zero-point energy, spin–orbit coupling or a Hubbard U.", "caveats": ["Holding 4f in the core can leave false steps in formation energy against La and Lu, which keep it in the valence. We haven't measured them in PBE+D3. A frozen 4f shell overstates the lanthanides' contraction. In our r²SCAN tests against measured cells, insulators' volumes were typically 2% too large with Pr or Nd and 1 to 2% too small with Dy to Tm, against 0.5% too large with Y, La or Lu.", "Our PAW files hold the 4f electrons of Er in the core, as those of a trivalent ion, so its 4f moments and levels are left out unless a method treats that shell by name."]}, "notes": ["Er is calculated as trivalent, with its 4f electrons held in the core, so their moment and levels are left out. Its PAW file is pslibrary's, regenerated by Quantum ESPRESSO 7.5's atomic code with an added f projector that was set by agreement with VASP.", "Holding 4f in the core can leave false steps in formation energy against La and Lu, which keep it in the valence. We haven't measured them in PBE+D3. A frozen 4f shell overstates the lanthanides' contraction. In our r²SCAN tests against measured cells, insulators' volumes were typically 2% too large with Pr or Nd and 1 to 2% too small with Dy to Tm, against 0.5% too large with Y, La or Lu."], "structure": {"cell": {"a": 12.236, "b": 5.671, "c": 7.017}, "sites": [["Ba", "4c", 0.1007, 0.25, 0.0784], ["Er", "4c", 0.2078, 0.25, 0.6206], ["Er", "4c", 0.4256, 0.25, 0.9009], ["Zn", "4c", 0.3493, 0.25, 0.3087], ["O", "4c", 0.3996, 0.25, 0.5772], ["O", "8d", 0.0654, 0.5007, 0.6643], ["O", "8d", 0.2242, -0.0003, 0.3605]], "relaxed_in": "PBE+D3", "starting_structure": "a measured one from the Crystallography Open Database", "before_relaxation": {"space_group": "Pnma", "cell": {"a": 12.298, "b": 5.694, "c": 7.045}, "sites": [["Ba", "4c", 0.1011, 0.25, 0.0761], ["Er", "4c", 0.2076, 0.25, 0.6205], ["Er", "4c", 0.4256, 0.25, 0.9001], ["Zn", "4c", 0.3507, 0.25, 0.3073], ["O", "4c", 0.4003, 0.25, 0.5776], ["O", "8d", 0.0688, 0.505, 0.6744], ["O", "8d", 0.225, 0.003, 0.3607]]}}, "values": {"volume_Å3_per_atom": 13.53, "density_g_per_cm3": 8.42, "formation_energy_eV_per_atom": -2.991, "band_gap_eV": 3.13, "least_direct_gap_eV": 3.13, "magnetic_order_without_4f_moments": "none"}, "measured": ["Measured at an unlisted temperature: a = 12.298 Å, b = 5.694 Å and c = 7.045 Å (Kaduk et al., Journal of Research of the National Institute of Standards and Technology, 1999; COD 1521352). The relaxed volume is 1.3% smaller. In the measured cell, the relaxed fractional coordinates put every atom within 0.09 Å of its measured place."], "notes_on_the_results": {"notes": ["Relaxed BaEr₂ZnO₅: space group Pnma, 36 atoms in the primitive cell, 13.53 Å³ per atom, 8.42 g/cm³", "Neighbours: Ba has 11 O at 2.69 to 3.26 Å and 1 Zn at 3.18 Å. Er1 and Er2 have 7 O at 2.27 to 2.37 Å and 1 Zn at 2.79 to 3.01 Å. Zn has 5 O (1 at 1.98, 2 at 2.03 and 2 at 2.12 Å) and 2 Er at 2.79 and 3.01 Å [ZnO₅ square pyramid]. O1 has 1 Zn at 1.98 Å, 2 Er at 2.29 and 2.37 Å and 3 Ba (1 at 2.69 and 2 at 2.84 Å). O2 and O3 have 1 Zn at 2.03 to 2.12 Å, 3 Er at 2.27 to 2.35 Å and 2 Ba at 2.87 to 3.26 Å. The shortest Er–Er distance is 3.31 Å, Ba–Er 3.47 Å and Ba–Ba 3.91 Å.", "Formation energy: −2.991 eV per atom, from bcc Ba (space group Im-3m), hcp Er (space group P6_3/mmc), hcp Zn (space group P6_3/mmc) and O₂ molecules.", "Magnetism: no moments survive from a start with parallel spins. Er's 4f moment is left out, since its 4f electrons are held in the core.", "Band gap (PBE+D3): 3.13 eV, direct, at Γ."]}, "run_times": {"this_calculation": ["The learned potential PET-OMat, first guess at the structure, which DFT may not use (36 atoms): 7 s on 4 vCPUs (Intel Xeon).", "Our DFT code, PBE+D3 single point, 2 runs (36 atoms): 39 s (80 k-points) and 84 s (24 k-points, spin-polarised) on 4 vCPUs.", "Our DFT code, PBE+D3 relaxation (36 atoms, 24 k-points, 7 steps): 59 s on 16 vCPUs (Intel Xeon).", "Our DFT code, PBE+D3 single point with band energies (36 atoms, 24 k-points, bands at 58 k-points): 37 s on 16 vCPUs (Intel Xeon).", "Our DFT code, PBE+D3 single point with band energies, 3 runs (36 atoms, 24 k-points): from 37 s (bands at 6 k-points) to 65 s (bands at 15 k-points) on 4 vCPUs (Intel Xeon), summing to 2.6 min.", "s-dftd3, D3 dispersion energies at several volumes (36 atoms): 1 s on 4 vCPUs (Intel Xeon).", "Together these used 45 vCPU-minutes."]}}